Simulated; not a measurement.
{"formula": "Mn3Co", "space_group": "Immm", "property": "electric field gradients and quadrupole couplings", "method": {"name": "r²SCAN", "program": "dft", "known_error": "In our tests on 74 crystals, none a known magnet or with a U, 83 quadrupole couplings lay typically 10% from the measured ones, but small ones can be far off, and in four salts with nearly degenerate d orbitals Fe's Mössbauer splittings were mostly 1.6 to 3 times too large."}, "notes": ["The gradients are for atoms at rest. Vzz is the tensor's principal value of largest size. A coupling is the size of eQVzz/h, for the isotope's tabulated quadrupole moment Q (Stone, IAEA, INDC(NDS)-0833, 2021). A site's number counts its element's sites in the structure's order.", "The gradients are those of the magnetic state, whose order, uneven filling of the orbitals or slight distortion can give a site a gradient or an asymmetry that the structure's symmetry forbids. Where it makes a site's atoms differ, the largest is given. An NQR line leaves out the hyperfine field of that order, which would split it.", "The remaining notes are on the crystal's structure and ground state.", "r²SCAN puts the magnetic metals Cr, Fe and Co too low in energy beside many of their compounds, so one that has been made can seem unstable, most of all where that element is among its competing phases.", "r²SCAN can give a metal moments that are too large, or that the real one lacks, and can choose the wrong order.", "r²SCAN's large moments on Mn made several metals' volumes over 5% too large in our tests."], "caution": "Some of these results are doubtful; see the notes after them.", "values": {"sites": {"Mn1": {"Vzz_1e21_V_per_m2": -3.21, "asymmetry": 0.82, "isotope": "55Mn", "quadrupole_coupling_size_MHz": 25.6, "highest_NQR_line_MHz": 6.98}, "Mn2": {"Vzz_1e21_V_per_m2": 0.42, "asymmetry": 0.66, "isotope": "55Mn", "quadrupole_coupling_size_MHz": 3.37, "highest_NQR_line_MHz": 0.944}, "Co": {"Vzz_1e21_V_per_m2": 1.49, "asymmetry": 0.88, "Vzz_axis": "along c", "isotope": "59Co", "quadrupole_coupling_size_MHz": 15.1, "highest_NQR_line_MHz": 2.98}}}, "structure": {"cell": {"a": 3.101, "b": 4.113, "c": 8.11}, "sites": [["Mn", "2a", 0, 0, 0], ["Mn", "4j", 0.5, 0, 0.2534], ["Co", "2c", 0.5, 0.5, 0]], "relaxed_in": "r²SCAN", "starting_structure": "a calculated one from the Alexandria database"}, "ground_state": {"method": "r²SCAN", "program": "dft", "energy_above_hull_meV_per_atom": 46, "magnetic_order": "antiferromagnetic"}, "notes_on_the_results": {"notes": ["By Löwdin's projections, Co's d orbitals hold 7.85 electrons, and dxy + dx²−y² − (dxz + dyz)/2 − dz² is +0.02, with z along the axis of Vzz. These counts move charge from anions to cations, so they compare only between sites with like neighbours, and to about 0.03 electron. A positive imbalance makes Vzz more positive, but uneven p orbitals, which aren't counted, often outweigh it.", "At Mn1 and Mn2, a coarser mesh of k-points may change the gradient by up to a quarter, or by 0.04 × 10²¹ V/m² where it is small.", "Where the asymmetry is near 1, Vzz's sign and axis say little.", "The remaining notes are on the crystal's structure and ground state.", "The crystal's relaxation began in space group Pmmn with 8 atoms in the primitive cell, and ended within 0.03 Å of the higher symmetry of space group Immm."]}, "run_times": {"this_property": ["r²SCAN single point with electric field gradients, 2 runs (16 atoms, spin-polarised): 46 s (432 k-points) and 2.5 min (968 k-points) on 16 vCPUs (AMD EPYC).", "r²SCAN single point (16 atoms, 432 k-points, spin-polarised): 85 s on 16 vCPUs (AMD EPYC).", "Together these used 75 vCPU-minutes."]}}